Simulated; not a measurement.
{"formula": "C14H16O3S", "space_group": "P-1", "property": "spin–orbit splittings at the band edges", "method": {"name": "r²SCAN with spin–orbit coupling", "program": "dft", "known_error": "In our tests on 11 semiconductors with no atom heavier than tellurium, r²SCAN's split-off energies were typically 5% under the measured ones (in Carrier and Wei, arXiv:cond-mat/0403409), while its gaps are usually too narrow, and its spin splittings have had only one test against measurement (Sakano et al., arXiv:1205.3005)."}, "notes": ["The bands, and so the gap, were made self-consistent with spin–orbit coupling, with no atom moved.", "The crystal has an inversion, which with time reversal keeps every level twofold, so no band's spins are split.", "Coordinates of k are in the reciprocal axes of the conventional cell.", "The remaining notes are on the crystal's structure and ground state.", "In a crystal of molecules, the gap in r²SCAN+rVV10 was typically 35 to 45% narrower than by G₀W₀ in our tests."], "values": {"r²SCAN_gap_without_the_coupling_eV": 3.58, "r²SCAN_gap_with_the_coupling_eV": 3.58, "valence_top_at": "near k = (0.23, 0.15, 0.31)", "conduction_bottom_at": "zone-boundary point k = (0.5, 0, −0.5)", "valence_spin_splitting_meV": 0, "valence_spin_splitting_coefficient_α_eV_Å": 0, "conduction_spin_splitting_meV": 0, "conduction_spin_splitting_coefficient_α_eV_Å": 0}, "structure": {"cell": {"a": 5.061, "b": 7.713, "c": 16.481, "alpha": 97.39, "beta": 93.52, "gamma": 89.81}, "sites": [["C", "2i", 0.0346, 0.0754, 0.1427], ["C", "2i", 0.0351, 0.8732, 0.7794], ["C", "2i", 0.1199, 0.3062, 0.0528], ["C", "2i", 0.1712, 0.5503, 0.7098], ["C", "2i", 0.2247, 0.1507, 0.0922], ["C", "2i", 0.2416, 0.9901, 0.7642], ["C", "2i", 0.1933, 0.7146, 0.4957], ["C", "2i", 0.2798, 0.1072, 0.8361], ["C", "2i", 0.2443, 0.8467, 0.3645], ["C", "2i", 0.3977, 0.0048, 0.6988], ["C", "2i", 0.3657, 0.7276, 0.4242], ["C", "2i", 0.3817, 0.7471, 0.2207], ["C", "2i", 0.4121, 0.8635, 0.2938], ["C", "2i", 0.4656, 0.2405, 0.8458], ["H", "2i", 0.0475, 0.7984, 0.3415], ["H", "2i", 0.0039, 0.651, 0.4752], ["H", "2i", 0.1268, 0.4463, 0.6597], ["H", "2i", 0.1912, 0.578, 0.9818], ["H", "2i", 0.1489, 0.8444, 0.5267], ["H", "2i", 0.1966, 0.4948, 0.7673], ["H", "2i", 0.2149, 0.9769, 0.398], ["H", "2i", 0.2809, 0.0526, 0.0422], ["H", "2i", 0.2333, 0.6444, 0.2158], ["H", "2i", 0.353, 0.6163, 0.6989], ["H", "2i", 0.3733, 0.9135, 0.643], ["H", "2i", 0.2896, 0.6396, 0.541], ["H", "2i", 0.4059, 0.1936, 0.1284], ["H", "2i", 0.4377, 0.2218, 0.553], ["H", "2i", 0.3971, 0.5973, 0.3911], ["H", "2i", 0.4913, 0.3302, 0.9019], ["O", "2i", 0.1106, 0.0674, 0.8932], ["O", "2i", 0.1389, 0.6823, 0.9535], ["O", "2i", 0.2709, 0.4099, 0.0288], ["S", "2i", 0.1041, 0.2985, 0.2887]], "relaxed_in": "r²SCAN+rVV10", "starting_structure": "a measured one from the Crystallography Open Database"}, "ground_state": {"method": "r²SCAN+rVV10", "program": "dft", "energy_above_hull_meV_per_atom": 148, "magnetic_order": "none"}, "notes_on_the_results": {"notes": ["Without the coupling, neither edge is a threefold level that lies clear of the other bands, so no split-off energy is given.", "The remaining notes are on the crystal's structure and ground state.", "Its volume ends 9% smaller than in the measured structure from which it began. The calculation leaves out thermal and zero-point expansion."]}, "run_times": {"this_property": ["r²SCAN single point, 2 runs (68 atoms): 11 s (18 k-points) and 27 s (64 k-points) on 16 vCPUs (Intel Xeon).", "r²SCAN single point with band energies, 2 runs (68 atoms, 18 k-points): 13 s (bands at 30 k-points) and 26 s (bands at 70 k-points) on 16 vCPUs (AMD EPYC).", "r²SCAN+SOC single point with band energies (68 atoms, 18 k-points, with a search for the band edges over many further k-points): 20 s on 16 vCPUs (AMD EPYC).", "Together these used 26 vCPU-minutes."]}}